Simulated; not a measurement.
{"property": "XPS core-level shifts at a defect", "host": "4H-SiC", "formula": "SiC", "space_group": "P6_3mc", "defect": "C on a site of Si next to Sc on a site of Si", "symbol": "C_Si–Sc_Si(-1)", "charge": -1, "series": ["Core-level shifts of Sc in 4H-SiC", "Core-level shifts of the host's atoms around a guest on a site of Si next to C on a site of Si in 4H-SiC"], "method": "Every value is calculated by DFT, and not measured, in the plane-wave PAW program VASP 6.6.1. The cell has 160 sites, on a lattice from r²SCAN in our DFT code, with one mean-value k-point, a cutoff of 410 eV and the PAW files C, Sc_sv and Si_GW. The start is the lowest state of this charge in an earlier search of many sites, shapes and spins, in r²SCAN and HSE06. Its relaxation is in the meta-GGA r²SCAN, as a closed shell. That state's bonds, charges and core levels are used to choose at most three atoms, within 5.5 Å of the defect. On that structure, r²SCAN, the screened hybrid HSE06 and the GGA PBEsol give each one's binding energy as the difference of two total energies (ΔSCF), without and with a whole core hole. Its electron leaves the cell, the valence electrons relax, and the atoms and the other core electrons are held. The hole has no spin, and there is no spin–orbit coupling. Such an energy holds a constant of the PAW file, so only its shift is given, from a reference in the same supercell. Our own code aligns each cell with the perfect one by its far atoms' core levels, and takes out the potential of a charged defect's images, as Kumagai and Oba's point charges (Phys. Rev. B 89, 195205) in the crystal's calculated static permittivity. Bader charges are from critic2, with the smooth valence density summed in the whole density's basins, so they can differ from all-electron ones. The warm-ups start from neutral atoms' density, which in a charged cell draws a harmless warning from VASP's mixer (BRMIX).", "definitions": "A positive shift is to a higher binding energy. It's that between two peaks of one sample, with one Fermi level, in the limit of few defects. A defect that moves the Fermi level also moves all the peaks together, which isn't counted. A charged defect's own potential is counted, with no screening by free carriers or by a nearby defect of the other sign. The initial-state part is from the Kohn–Sham core level in the ground state, and the screening part is the rest, which is negative where the electrons screen the hole better than at the reference. The final state is the one that an SCF with a closed shell reached, and there are no satellites, widths or intensities. Few atoms lie beside a dilute defect, so a shift doesn't show that its peak could be seen. A small v is a vacancy.", "lab_check": "This method missed its lab check, whose mark was a mean miss of 25%. On 36 shifts of a host's atom with one or two known bonds changed, r²SCAN's mean miss was 0.63 eV, or 56% of the measured shifts' mean size (59% in HSE06 and 52% in PBEsol). Of the 34 that were measured at 0.3 eV or more, it gave 33 the right sign and 1 almost no shift, but it gave the smaller shift of Si–H in silicon the wrong sign. All are lines of O, C, Si, Ge or As, so no metal's line was checked, and none was measured at a lone defect in a bulk crystal. They are of the same bond at a surface, at an interface or in a film, where its strain, screening and charge differ. Our shift was too large in 13 of the 14 where our defect was charged (mostly O–H), and too small in 15 of the 22 where it was neutral. On 6 shifts between two forms of a guest, mostly in heavily doped or implanted samples, r²SCAN's mean miss was 2.55 eV (89%), with every sign right. Most of that miss is from two shifts in SiO₂ between forms of opposite charge, which it made about 2.5 times too large.", "known_error": "In our tests in r²SCAN, a cell about twice as large moved 35 shifts at 16 charged defects by a mean 0.02 eV (1.5% of their mean size) and at most 0.08, and 12 shifts at 6 neutral ones by a mean 0.04 eV (6%) and at most 0.15, at a deep defect in silicon. A cutoff of 600 eV with harder PAW files for the light elements moved 20 shifts by a mean 0.01 eV (0.7%). Like atoms' core levels in the perfect cells differ by up to 0.04 eV, and mostly by under 0.01, so a shift of under 0.1 eV means little. Searching 61 defects again, with three times the random moves, found a lower state at 7 of their 183 stable charges (4%).", "lines": [{"line": "Sc 2p", "atom": "Sc1", "which": "the defect's own Sc", "neighbours_in_r²SCAN": "4 C at 2.10 to 2.15 Å", "Bader_charge_in_r²SCAN_e": 1.7, "against": "the line of Sc_Si(-1) in the same crystal", "shift_eV": {"r²SCAN": -0.04, "HSE06": -0.05, "PBEsol": -0.04}, "agreement_between_methods": "The three methods agree that it's within 0.1 eV of zero. They span 0.01 eV.", "parts_in_r²SCAN_eV": {"initial_state": 0.0, "screening": -0.04}, "alignment_and_images_included_in_r²SCAN_eV": -0.06, "reference_sites_in_r²SCAN": [{"neighbours": "4 C at 2.11 to 2.14 Å", "Bader_charge_e": 1.7}]}, {"line": "C 1s", "atom": "C2", "which": "part of the defect itself, on no site of C's own or sharing one", "neighbours_in_r²SCAN": "4 C at 1.60 to 1.71 Å", "Bader_charge_in_r²SCAN_e": 0.09, "against": "the mean line of C's sites in the perfect crystal", "shift_eV": {"r²SCAN": 2.95, "HSE06": 3.01, "PBEsol": 2.8}, "agreement_between_methods": "The three methods agree on the sign. They span 0.21 eV, or 7% of their mean size.", "parts_in_r²SCAN_eV": {"initial_state": 3.12, "screening": -0.17}, "alignment_and_images_included_in_r²SCAN_eV": -0.4, "reference_sites_in_r²SCAN": [{"share": 0.5, "neighbours": "4 Si at 1.88 to 1.90 Å", "Bader_charge_e": -2.73, "shift_from_the_mean_eV": -0.03}, {"share": 0.5, "neighbours": "4 Si at 1.89 Å", "Bader_charge_e": -2.73, "shift_from_the_mean_eV": 0.03}]}, {"line": "C 1s", "atom": "C8", "which": "of the C at and around the defect, the one with the largest negative initial-state shift, which is on or near a site of its own, 2.1 Å from the nearest part of the defect", "neighbours_in_r²SCAN": "3 Si at 1.82 to 1.83 Å and 1 Sc at 2.12 Å", "Bader_charge_in_r²SCAN_e": -2.65, "against": "the line of C on the same kind of site in the perfect crystal", "shift_eV": {"r²SCAN": -1.42, "HSE06": -1.44, "PBEsol": -1.35}, "shift_from_the_mean_line_of_all_its_sites_eV": {"r²SCAN": -1.45, "HSE06": -1.47, "PBEsol": -1.38}, "agreement_between_methods": "The three methods agree on the sign. They span 0.09 eV, or 6% of their mean size.", "parts_in_r²SCAN_eV": {"initial_state": -1.37, "screening": -0.05}, "alignment_and_images_included_in_r²SCAN_eV": -0.38, "reference_sites_in_r²SCAN": [{"is_this_atom's": true, "share": 0.5, "neighbours": "4 Si at 1.88 to 1.90 Å", "Bader_charge_e": -2.73, "shift_from_the_mean_eV": -0.03}, {"share": 0.5, "neighbours": "4 Si at 1.89 Å", "Bader_charge_e": -2.73, "shift_from_the_mean_eV": 0.03}]}], "structure_in_r²SCAN": {"shape": "One Sc lies on a 4-fold site of Si, with 4 C at 2.10 to 2.15 Å. One C lies on a 4-fold site of Si, with 4 C at 1.60 to 1.71 Å. Those two atoms are 3.10 Å apart. The site of Si that holds Sc is of kind 1 of 2, which has 4 C at 1.88 to 1.89 Å in the perfect crystal. The site of Si that holds C is of kind 1 of 2, which has 4 C at 1.88 to 1.89 Å in the perfect crystal.", "largest_force_eV_per_Å": 0.02, "triplet_above_the_closed_shell_at_this_structure_and_k_point_eV": 2.62, "nearest_and_most_shifted_atoms": {"columns": "atom, x, y and z (Å from the defect's middle), Bader charge (e), and initial-state shift (eV; C 1s, Sc 2p and Si 2p) from its own site in the perfect crystal, or for one of the defect's own atoms from its reference", "rows": ["Sc1 -1.547 -0.008 -0.040 +1.70 +0.00", "C2 1.547 0.009 0.040 +0.09 +3.12", "C3 0.344 0.866 -0.569 -1.88 -0.66", "C4 2.919 0.758 -0.492 -2.01 +0.33", "C5 1.499 -0.020 1.743 -2.03 +0.43", "C6 1.497 -1.607 -0.507 -2.02 +0.48", "C7 -1.605 -2.024 -0.633 -2.64 -1.36", "C8 -3.331 0.965 -0.639 -2.65 -1.37", "C9 -1.601 -0.023 2.105 -2.64 -1.25", "Si10 3.001 2.602 0.064 +2.71 -0.27", "C11 -1.577 -0.020 -3.015 -2.71 -0.09", "Si12 3.002 0.836 -2.424 +2.70 -0.27", "Si13 0.041 0.862 -2.417 +2.70 -0.46", "Si14 4.542 -0.047 0.069 +2.72 -0.37", "Si15 0.028 2.603 0.058 +2.71 -0.42", "Si16 3.008 -0.906 2.526 +2.70 -0.26", "Si17 -1.594 -1.848 -2.453 +2.73 -0.52", "Si18 -3.172 0.881 -2.458 +2.74 -0.50", "Si19 -3.162 2.641 0.050 +2.75 -0.50"]}, "references": {"Sc_Si(-1)": "One Sc lies on a 4-fold site of Si, with 4 C at 2.11 to 2.14 Å. The site of Si that holds Sc is of kind 1 of 2, which has 4 C at 1.88 to 1.89 Å in the perfect crystal."}, "primitive_cell_Å": ["3.0779 0.0000 0.0000", "-1.5390 2.6655 0.0000", "0.0000 0.0000 10.0772"], "supercell_matrix": [[0, 4, 0], [2, -1, -1], [-5, -2, 0]], "nearest_image_Å": 12.3}, "run_times": ["r²SCAN relaxation in VASP, with core levels and a triplet's single point, 2 runs (160 atoms): 446 to 616 s each on 16 vCPUs (AMD EPYC).", "r²SCAN relaxation of the perfect cell in VASP, with core levels and Bader charges (160 atoms): 369 s on 16 vCPUs (AMD EPYC).", "r²SCAN single point in VASP, and its Bader charges in critic2, 3 runs (160 atoms): 177 to 228 s each on 16 vCPUs (AMD EPYC).", "r²SCAN single points without a core hole and with each, in VASP, from a semilocal warm-up, 3 runs (160 atoms): 752 to 1,378 s each on 16 vCPUs (AMD EPYC).", "HSE06 single point without a core hole, in VASP, from a semilocal warm-up, 3 runs (160 atoms): 411 to 651 s each on 16 vCPUs (AMD EPYC).", "HSE06 single point with a core hole, in VASP, from a semilocal warm-up, 6 runs (160 atoms): 403 to 755 s each on 16 vCPUs (AMD EPYC, Intel Xeon).", "PBEsol single points without a core hole and with each, in VASP, from a semilocal warm-up, 3 runs (160 atoms): 249 to 494 s each on 16 vCPUs (AMD EPYC).", "PBEsol single point without a core hole, in VASP, from a semilocal warm-up (160 atoms): 72 s on 16 vCPUs (AMD EPYC)."]}